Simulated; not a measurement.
{"material": "A free film of polar orthorhombic (Pca2₁) Hf0.5Zr0.5O2 with (111) faces, 5 layers of cations thick, at +3% biaxial strain, bare", "series": ["A free film of polar orthorhombic (Pca2₁) Hf0.5Zr0.5O2 with (111) faces, 5 layers of cations thick, bare. What changes is the strain.", "A free film of a compound in the phase polar orthorhombic (Pca2₁) with (111) faces, 5 layers of cations thick, at +3% biaxial strain, bare. What changes is the compound.", "A free film of Hf0.5Zr0.5O2 with faces that come from the fluorite cube's {111}, 5 layers of cations thick, at +3% biaxial strain, bare. What changes is the phase and its face.", "A free film of polar orthorhombic (Pca2₁) Hf0.5Zr0.5O2 with (111) faces, 5 layers of cations thick, at +3% biaxial strain. What changes is what cancels the polarisation's bound charge."], "method": "Plane-wave PAW DFT in VASP 6.6.1, with static nuclei and a 600 eV cutoff, on a neutral periodic film of Zr10Hf10O40 with 14 Å of vacuum and a dipole correction. It was cut from the crystal's r²SCAN+rVV10 structure (indexed on a cell of 5.248, 5.039 and 5.061 Å at 90.0°, 90.2° and 90.0°), with a face of 7.356 × 7.494 Å at 60.9°. Hf and Zr fill alternate planes, which cross the film. Energies are on a 1×2 k-mesh that is shifted off Γ. Levels are on a 2×2 one with Γ, which can miss a band's edge, and so are HSE06's energies, as differences from r²SCAN+rVV10's. One-shot HSE06 is HSE06's energy and levels on r²SCAN+rVV10's orbitals, without self-consistency. There is no vibrational energy, substrate or electrode. The learned potential PET-MAD, with an electrostatic term of ours, relaxed 544 arrangements of a face on 1 cut between the layers of cations, with the inside held, and then 22 whole films. It also relaxed 4 starts made from the forms that like films take at another thickness or strain, in a smaller cell or in a like compound, or from its own with Hf and Zr exchanged. With steps from PET-MAD, r²SCAN+rVV10 relaxed 2 structures, and this is the lowest that keeps the phase. The others ended +0.18 eV from it. No larger cell was searched, and no other phase unless this film or a like one fell into it. Every atom was free, with no symmetry. The other functionals' values are single points on that structure and on its crystal's. By our own marks, a film keeps its phase if at most a twentieth of its middle layers' bonds break, as few are new, and as vectors they lie within 0.35 Å of the crystal's on average. A bond that moves by over 1.2 Å counts as broken.", "known_errors": ["r²SCAN+rVV10's bare surface energies, as means over Wulff shapes, against 17 measured on oxides, nearly all by calorimetry on powders: 28% off on average (our mark is 25%), and 7 are too large in size; the changes between them are 79% off (mark 50%), and 37 of 49 go the right way. This missed our marks. The measurements disagree too: monoclinic ZrO2 has 3.45 J/m² by its heat of solution (Radha et al., 2009), and 1.93 by that of adsorbing water (Drazin and Castro, 2015).", "r²SCAN+rVV10's shifts of the outer atoms, against 18 from diffraction on TiO2, Al2O3, MgO and ZnO: 64% off on average (our mark is 40%), and 12 are too large in size; 16 of 18 have the right sign. This missed our marks.", "The crystals' ionisation energies in HSE06, one-shot or self-consistent, against 9 from photoemission on oxides and GaN: 7% off on average (our mark is 10%), and 3 are too large in size; the changes between them are 71% off (mark 50%), and 24 of 27 go the right way. This missed our marks.", "A search with twice the effort, from another seed, found a lower form, by over 0.02 J/m², in 0 of 40 bare films that keep their phase. The largest gain was 0.00 J/m², or 0% of their mean surface energy.", "The records give the forms so found, but a film with no such start may have missed as much.", "In PBEsol, Quantum ESPRESSO's energies for each area differ from VASP's by 1.1% on average, in 82 of our bare films.", "On average over the 306 of our bare Hf0.5Zr0.5O2 films that had both, one-shot HSE06 differs from self-consistent HSE06 by 0.2% in the energy for each area, +0.05 eV (+0.6%) in the ionisation energy and +0.13 eV (+2.4%) in the gap."], "doubts": ["Some of these results are doubtful; see the notes after them."], "thickness_at_the_crystal's_density_nm": 1.44, "r²SCAN+rVV10_phase": "Of the 53 bonds that its middle has as cut, it has broken 0, and it has made 0 new. As vectors they lie 0.13 Å from the crystal's. The coordination there is 6.4. So it keeps its phase.", "energies": {"about": "The film's energy over that of its crystal under the same strain, for the area of its two faces, so it's their mean.", "excess_energy_J_per_m2": {"r²SCAN+rVV10": 1.669, "r²SCAN": 1.444, "PBEsol": 1.354, "LDA": 1.545, "one-shot HSE06": 1.325, "spread_as_percent_of_the_main_value": 21}, "the_compound's_usual_phase": "monoclinic (P2₁/c)", "the_film's_energy_over_that_phase's_crystal_meV_per_cation": {"r²SCAN+rVV10": 601.9, "r²SCAN": 538.6, "PBEsol": 524.9, "LDA": 602.6, "one-shot HSE06": 522.1}, "its_own_crystal's_part_of_that_meV_per_cation": {"r²SCAN+rVV10": 100.4, "r²SCAN": 104.6, "PBEsol": 118.1, "LDA": 138.3, "one-shot HSE06": 123.8}}, "r²SCAN+rVV10_stress": {"about": "The film's stress beyond its crystal's, as the mean of its two faces. It's positive where a face would shrink, and x is along the cell's first axis.", "excess_stress_N_per_m": {"xx": 1.97, "yy": -0.33, "xy": 0.35}, "the_crystal's_own_GPa": {"xx": 8.7, "yy": 8.51, "xy": 1.16}}, "r²SCAN+rVV10_polarisation": {"the_crystal's_bound_charge_by_formal_charges": "0.64 e on each face of the cell (21 μC/cm²), positive on the bottom", "cations'_mean_shift_against_the_anions_along_x_y_and_the_normal_A": {"in_the_crystal": [0.189, -0.101, -0.115], "in_the_film's_middle": [0.156, -0.071, -0.019]}, "about_that_shift": "The film's is the crystal's, plus the mean change in each middle cation's offset from the centre of the 8 anions that are its nearest in the unstrained crystal. ", "that_shift_in_the_middle_along_the_crystal's_as_percent_of_it": 66}, "levels_eV": {"the_top's_vacuum_over_the_bottom's": {"r²SCAN+rVV10": 0.53, "r²SCAN": 0.53, "PBEsol": 0.47, "LDA": 0.47}, "about_the_edges": "Against the vacuum beside each face. The film's own edges are its last filled and first empty levels, wherever in the film they lie. The crystal's edges are those of the bulk, placed by the mean potential at the middle layers' cations, so they leave out surface states and confinement.", "the_film's_own_edges": {"r²SCAN+rVV10": {"top": {"ionisation_energy": 6.94, "electron_affinity": 3.2}, "bottom": {"ionisation_energy": 6.41, "electron_affinity": 2.67}, "gap": 3.75}, "one-shot HSE06": {"top": {"ionisation_energy": 7.68, "electron_affinity": 2.72}, "bottom": {"ionisation_energy": 7.15, "electron_affinity": 2.2}, "gap": 4.95}}, "the_crystal's_edges": {"r²SCAN+rVV10": {"top": {"ionisation_energy": 7.33, "electron_affinity": 2.9}, "bottom": {"ionisation_energy": 6.8, "electron_affinity": 2.37}, "gap": 4.43}, "one-shot HSE06": {"top": {"ionisation_energy": 8.07, "electron_affinity": 2.41}, "bottom": {"ionisation_energy": 7.55, "electron_affinity": 1.89}, "gap": 5.66}}}, "r²SCAN+rVV10_structure": {"about": "Coordinations are Hoppe's effective ones, with their weighted bond lengths. An anion's charge is Bader's, with its hydrogens'. A face's anions are those down to 1.2 Å under its outer layer of cations.", "space_group_within_0.05_A": "P1", "its_cut_leaves_two_like_faces": false, "the_crystal": {"coordination": 6.5, "bond_A": 2.146, "bader_charge_e": 2.68, "anions": ["4 O on 3 cations at 2.12 Å, -1.33 e", "4 O on 4 cations at 2.22 Å, -1.35 e"]}, "layers_of_cations_from_the_top": {"coordination": [5.4, 6.5, 6.4, 6.4, 5.4], "bond_A": [2.121, 2.139, 2.135, 2.133, 2.114], "bader_charge_e": [2.64, 2.68, 2.67, 2.67, 2.63]}, "spacings_between_them_A": [2.82, 2.847, 2.871, 2.814], "their_changes_from_the_crystal's_percent": [-1.9, -0.9, -0.1, -2.1], "each_face's_anions_and_any_foreign_ones_inside": {"top": ["2 O on 2 cations at 2.02 Å, -1.27 e", "3 O on 3 cations at 2.18 Å, -1.34 e", "3 O on 4 cations at 2.25 Å, -1.34 e"], "bottom": ["2 O on 2 cations at 2.02 Å, -1.28 e", "4 O on 3 cations at 2.15 Å, -1.33 e", "2 O on 4 cations at 2.21 Å, -1.35 e"]}, "cell_A": [[7.356, 0.0, 0.0], [3.648, 6.546, 0.0], [0.0, 0.0, 27.3]], "fractional_positions": {"O": "0.2782 0.2965 0.7441; 0.7726 0.9606 0.7360; 0.8314 0.3320 0.7306; 0.3150 0.8729 0.7294; 0.1683 0.6475 0.6914; 0.6920 0.6768 0.6870; 0.5559 0.2746 0.6721; 0.1379 0.1946 0.6702; 0.9481 0.9839 0.6414; 0.5003 0.9979 0.6292; 0.4443 0.6318 0.6284; 0.9915 0.5445 0.6243; 0.8253 0.3356 0.5891; 0.3507 0.3439 0.5811; 0.8032 0.8800 0.5708; 0.2184 0.9410 0.5683; 0.6129 0.6640 0.5359; 0.1601 0.6687 0.5264; 0.0930 0.3145 0.5213; 0.6501 0.2294 0.5201; 0.4769 0.0204 0.4896; 0.0101 0.0157 0.4778; 0.4556 0.5578 0.4646; 0.8732 0.6299 0.4613; 0.2693 0.3416 0.4304; 0.8159 0.3524 0.4210; 0.7421 0.0047 0.4199; 0.3146 0.9037 0.4169; 0.1321 0.7079 0.3809; 0.6748 0.6925 0.3703; 0.1180 0.2269 0.3608; 0.5099 0.3134 0.3554; 0.8994 0.0406 0.3314; 0.4712 0.0207 0.3172; 0.4044 0.6795 0.3130; 0.9865 0.5674 0.3124; 0.7750 0.3945 0.2749; 0.7811 0.8970 0.2602; 0.3353 0.3296 0.2568; 0.1493 0.9908 0.2559", "Hf": "0.9940 0.0226 0.7120; 0.0186 0.4661 0.7037; 0.6778 0.6984 0.6080; 0.6646 0.1760 0.6029; 0.3361 0.3704 0.5026; 0.3261 0.8468 0.4984; 0.9932 0.0503 0.4011; 0.9907 0.5204 0.3928; 0.6701 0.7085 0.2954; 0.6222 0.2030 0.2869", "Zr": "0.4853 0.0450 0.7085; 0.4919 0.5557 0.7020; 0.1455 0.7134 0.6054; 0.1590 0.2132 0.5966; 0.8012 0.3961 0.4997; 0.8098 0.8941 0.4952; 0.4610 0.0721 0.3931; 0.4691 0.5738 0.3882; 0.0933 0.7883 0.2955; 0.1374 0.2369 0.2851"}}, "notes_on_the_results": {"doubts": ["By formal charges, the crystal's polarisation and any moved ions leave over 11 μC/cm² on each face. So its energy and stress include those of the field and the changed polarisation throughout it, and aren't its faces' own."]}, "run_times": ["a crystal's r²SCAN+rVV10 relaxation in VASP, with steps from PET-MAD, 5 runs (12 to 24 atoms): 246 to 776 s each on 16 vCPUs (AMD EPYC, Intel Xeon).", "a crystal's r²SCAN+rVV10 relaxation in VASP, with steps from PET-MAD (12 atoms): 1,074 s on 8 vCPUs (AMD EPYC).", "a search of the faces with the learned potential PET-MAD, 2 runs (60 atoms): 359 to 672 s each on 16 vCPUs (AMD EPYC, Intel Xeon).", "a film's r²SCAN+rVV10 relaxation in VASP, with steps from PET-MAD, 2 runs (60 atoms): 813 to 883 s each on 16 vCPUs (AMD EPYC, Intel Xeon).", "relaxations with the learned potential PET-MAD (60 atoms): 92 s on 8 vCPUs (AMD EPYC).", "a film's single points in VASP, in r²SCAN+rVV10, r²SCAN, PBEsol and the LDA, with Bader's charges by critic2 (60 atoms): 1,022 s on 16 vCPUs (AMD EPYC).", "a film's one-shot HSE06 single point in VASP, after one in r²SCAN+rVV10 (60 atoms): 1,630 s on 16 vCPUs (AMD EPYC).", "a crystal's single points in VASP, in r²SCAN+rVV10, r²SCAN, PBEsol and the LDA, with Bader's charges by critic2, 2 runs (12 atoms): 187 to 248 s each on 8 vCPUs (AMD EPYC).", "a crystal's one-shot HSE06 single point in VASP, after one in r²SCAN+rVV10, 4 runs (12 atoms): 174 to 248 s each on 8 vCPUs (AMD EPYC).", "a crystal's single points in VASP, in r²SCAN+rVV10, r²SCAN, PBEsol and the LDA, with Bader's charges by critic2, 2 runs (12 atoms): 169 to 322 s each on 16 vCPUs (AMD EPYC)."]}